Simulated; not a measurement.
{"formula": "MgTiO3", "space_group": "R-3", "property": "band gap under pressure", "method": {"name": "r²SCAN, from cells of slightly less and more volume with the shape and atoms relaxed, at 0 K", "program": "dft", "known_error": "In our tests of r²SCAN on nine mostly stiff crystals without moments, the gap's dE/d ln V was on average 1.0 eV from the measured one and its dE/dP 7 meV per GPa, though a soft crystal's error per GPa can be many times that."}, "notes": ["The remaining notes are on the crystal's structure and ground state.", "In a wide-gap oxide of Ti, V, Nb, Ta, Mo or W, the gap in r²SCAN is typically 0 to 15% below the measured edge of absorption, by our tests."], "values": {"gap_slope_with_pressure_meV_per_GPa": 10.4, "gap_slope_with_log_volume_eV": -1.83, "least_direct_gap_slope_with_log_volume_eV": -1.93, "hydrostatic_bulk_modulus_GPa": 177}, "structure": {"cell": {"a": 5.054, "c": 13.879}, "sites": [["Mg", "6c", 0, 0, 0.1454], ["Ti", "6c", 0, 0, 0.356], ["O", "18f", 0.0177, 0.3717, 0.92]], "relaxed_in": "r²SCAN", "starting_structure": "a measured one from the Crystallography Open Database"}, "measured": ["The measured bulk modulus is 161 GPa, by x-ray diffraction under pressure, on a single crystal (quoted by Okada et al., American Mineralogist, 2008).", "Crystals usually soften as they warm, so a modulus that is measured at room temperature tends to lie below the true one at 0 K."], "ground_state": {"method": "r²SCAN", "program": "dft", "energy_above_hull_meV_per_atom": 0, "band_gap_eV": 4.06, "magnetic_order": "none"}, "notes_on_the_results": {"notes": ["With 2% less and more volume (steps of 0.02 in ln V), and the shape and atoms relaxed, the pressure changes by +3.70 and −3.39 GPa, which is a bulk modulus of 177 GPa. Each 1% of volume changes a by 0.28% and c by 0.44%.", "The r²SCAN gap changes by +37 meV when squeezed and by −36 meV when stretched, so dE/d ln V is −1.83 eV and dE/dP is 10.4 meV per GPa.", "The least direct gap changes by +39 meV when squeezed and by −38 meV when stretched, so its dE/d ln V is −1.93 eV and its dE/dP is 10.9 meV per GPa."]}, "run_times": {"this_property": ["r²SCAN relaxation in a fixed cell, 5 runs (10 atoms, 432 k-points): from 5 s (1 step) to 41 s (6 steps) on 16 vCPUs (Intel Xeon), summing to 80 s.", "r²SCAN single point with band energies, 3 runs (10 atoms, 98 k-points): from 5 s (bands at 45 k-points) to 5 s (bands at 41 k-points) on 4 vCPUs (Intel Xeon), summing to 15 s.", "Together these used 22 vCPU-minutes."]}}